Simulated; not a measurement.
{"formula": "Tl3HgCd2F9", "space_group": "P-3m1", "property": "refractive index and optical absorption", "method": {"name": "r²SCAN by independent particles, moved to HSE06's gap, without excitons, local fields, phonons or spin–orbit coupling", "program": "dft", "known_error": "In our tests on 54 crystals with direct gaps over 1.2 eV, it missed the refractive index measured below the gap by 3% on average, while Abbe numbers were about a quarter too high, and absorption near the edge was often only half the measured."}, "notes": ["If p, d or f levels of Tl and Hg form a band edge, spin–orbit coupling mixes them, which can brighten a weak or forbidden transition, though not one that parity forbids, and can shrink the spread between polarisations.", "The onsets share the error of HSE06's gap. In our tests on ten halides of Tl or Pb, HSE06 without spin–orbit coupling missed the measured gap by 0.3 eV on average, either way.", "In our tests on five halides of Tl or Pb, HSE06's gap with the coupling was 0.4 to 1.0 eV narrower than the measured one.", "The remaining notes are on the crystal's structure and ground state.", "Without spin–orbit coupling, the gap in r²SCAN of a halide of Tl or Pb is typically about 10% too narrow.", "With spin–orbit coupling a gap in r²SCAN is usually too narrow, so it needn't be nearer the real one than the gap without."], "caution": "Some of these results are doubtful; see the notes after them.", "structure": {"cell": {"a": 6.296, "c": 7.69}, "sites": [["Tl", "1a", 0, 0, 0], ["Tl", "2d", "1/3", "2/3", 0.3469], ["Hg", "1b", 0, 0, 0.5], ["Cd", "2d", "1/3", "2/3", 0.8404], ["F", "3e", 0.5, 0, 0], ["F", "6i", 0.1716, 0.8284, 0.6678]], "relaxed_in": "r²SCAN", "starting_structure": "a calculated one from the Alexandria database"}, "values": {"refractive_index_at_long_wavelengths": 1.75, "electronic_permittivity": 3.05, "refractive_index_at_589_nm": 1.78, "birefringence_at_long_wavelengths": 0.001, "birefringence_at_589_nm": 0.001, "abbe_number": 37, "onset_of_direct_absorption_at_1_per_μm_eV": 5.58, "onset_above_band_gap_eV": 0.86, "onset_of_direct_absorption_at_10_per_μm_eV": 5.74, "direct_absorption_at_589_nm_per_μm": 0, "efficiency_of_an_ideal_solar_cell_0.5_μm_thick_by_direct_absorption_percent": 0.0}, "ground_state": {"method": "r²SCAN", "program": "dft", "energy_above_hull_meV_per_atom": 28, "magnetic_order": "none"}, "notes_on_the_results": {"notes": ["Every transition is moved up by 1.32 eV, which makes the least direct gap 5.03 eV, as in HSE06. The band gap in HSE06 is 4.72 eV, and without phonons nothing is absorbed between the two.", "The transition across r²SCAN's least direct gap, at A, is forbidden or nearly so: its Kane energy 2|p|²/m is under 0.01 eV. The first transition at that point whose mean Kane energy is 1 eV or more lies 1.96 eV higher.", "Direct absorption that is under 1 per μm, but can still matter in a thick piece, begins at the least direct gap of 5.03 eV.", "Some polarisation reaches 1 per μm at 5.42 eV, and at 5.66 eV all of them do, a spread of 0.24 eV. By axis, it is first reached at 5.42 eV across c and 5.66 eV along c. In between, the strongest absorption falls back to 0.92 per μm, at 5.50 eV.", "Up to 12 eV, the mean ε₂, smoothed by 0.1 eV, has peaks of 1.9 at 6.0 eV, 5.0 at 7.1 eV, 3.3 at 8.4 eV and 4.9 at 9.3 eV.", "Spin–orbit coupling, which is left out, narrows the least direct gap by 0.12 eV, and may move the onsets by as much."]}, "run_times": {"this_property": ["HSE06 single point with band energies (15 atoms, 18 k-points, bands at 4 k-points): 13 s on 16 vCPUs (AMD EPYC).", "r²SCAN single point with independent-particle optics (15 atoms, 100 k-points, 134 bands, k·p interpolation between the k-points): 31 s on 4 vCPUs (AMD EPYC).", "r²SCAN single point with independent-particle optics (15 atoms, 100 k-points, 1 k-point for the optics, 29 empty bands): 21 s on 4 vCPUs (Intel Xeon).", "Together these used 6.9 vCPU-minutes."]}}